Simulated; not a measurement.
{"formula": "Ni4PdPt5", "space_group": "Pmmm", "property": "electric field gradients and quadrupole couplings", "method": {"name": "r²SCAN", "program": "our DFT code", "known_error": "These runs use our DFT code's usual PAW data, as the ground state did."}, "notes": ["The gradients are for atoms at rest. Vzz is the tensor's principal value of largest size. A coupling is the size of eQVzz/h, for the isotope's tabulated quadrupole moment Q (Stone, IAEA, INDC(NDS)-0833, 2021). A site's number counts its element's sites in the structure's order.", "Spin–orbit coupling is left out, which can move the gradients at and beside Pt. In our tests it moved some heavy elements' by next to nothing, and Bi's in Bi₂Se₃ by over half.", "The gradients are those of the magnetic state, whose order, uneven filling of the orbitals or slight distortion can give a site a gradient or an asymmetry that the structure's symmetry forbids. Where it makes a site's atoms differ, the largest is given. An NQR line leaves out the hyperfine field of that order, which would split it.", "The remaining notes are on the crystal's structure and ground state.", "r²SCAN can give a metal moments that are too large, or that the real one lacks, and can choose the wrong order."], "caution": "Some of these results are doubtful; see the notes after them.", "values": {"sites": {"Ni1": {"Vzz_1e21_V_per_m2": 3.76, "asymmetry": 0.07, "isotope": "61Ni", "quadrupole_coupling_size_MHz": 14.7, "highest_NQR_line_MHz": 7.38}, "Ni2": {"Vzz_1e21_V_per_m2": 3.82, "asymmetry": 0.09, "isotope": "61Ni", "quadrupole_coupling_size_MHz": 15.0, "highest_NQR_line_MHz": 7.49}, "Pd": {"Vzz_1e21_V_per_m2": -0.86, "asymmetry": 0.57, "isotope": "105Pd", "quadrupole_coupling_size_MHz": 13.8, "highest_NQR_line_MHz": 3.92}, "Pt1": {"Vzz_1e21_V_per_m2": 5.59, "asymmetry": 0.22, "Vzz_axis": "along b"}, "Pt2": {"Vzz_1e21_V_per_m2": -2.05, "asymmetry": 0.16, "Vzz_axis": "along a (towards a neighbouring Pt)"}, "Pt3": {"Vzz_1e21_V_per_m2": 5.27, "asymmetry": 0.27, "Vzz_axis": "along b"}}}, "structure": {"cell": {"a": 2.718, "b": 3.617, "c": 13.801}, "sites": [["Ni", "2q", 0, 0, 0.2069], ["Ni", "2q", 0, 0, 0.4028], ["Pd", "1a", 0, 0, 0], ["Pt", "1h", 0.5, 0.5, 0.5], ["Pt", "2t", 0.5, 0.5, 0.1113], ["Pt", "2t", 0.5, 0.5, 0.3057]], "relaxed_in": "r²SCAN", "starting_structure": "a calculated one from the Alexandria database"}, "ground_state": {"method": "r²SCAN", "program": "our DFT code", "energy_above_hull_meV_per_atom": 21, "magnetic_order": "ferromagnetic"}, "notes_on_the_results": {"notes": ["At Pt2, a coarser mesh of k-points changes the gradient by 7%.", "By Löwdin's projections in our DFT code, Pt1's d orbitals hold 9.01 electrons, and dxy + dx²−y² − (dxz + dyz)/2 − dz² is −0.10, with z along the axis of Vzz; Pt2's d orbitals hold 9.02 electrons, and dxy + dx²−y² − (dxz + dyz)/2 − dz² is +0.08, with z along the axis of Vzz; Pt3's d orbitals hold 9.02 electrons, and dxy + dx²−y² − (dxz + dyz)/2 − dz² is −0.10, with z along the axis of Vzz. These counts move charge from anions to cations, so they compare only between sites with like neighbours, and to about 0.03 electron. A positive imbalance makes Vzz more positive, but uneven p orbitals, which aren't counted, often outweigh it.", "The gradient at Pd, Pt1, Pt2 and Pt3 is what is left of large parts that cancel. In our repeats of gradients over 0.3 × 10²¹ V/m² that passed our other checks, our DFT code's and VASP's sizes differed by over a quarter at 3 of 36 sites of Pd.", "The gradient at Ni1 and Ni2 is less sure than the known error says. In our repeats of gradients over 0.3 × 10²¹ V/m² that passed our other checks, our DFT code's and VASP's sizes differed by over a quarter at 17 of 48 sites of Ni, against 4% of the sites of most other elements.", "At Ni1, Ni2 and Pd, a coarser mesh of k-points may change the gradient by up to a quarter, or by 0.04 × 10²¹ V/m² where it is small.", "We haven't compared a gradient at Pt1, Pt2 and Pt3 with measurement, so the known error doesn't cover it."]}, "run_times": {"this_property": ["Our DFT code, r²SCAN single point with electric field gradients (10 atoms, 3,000 k-points, spin-polarised): 1.9 min on 16 vCPUs (Intel Xeon).", "Our DFT code, r²SCAN single point with electric field gradients on a coarser k-mesh as a check (10 atoms, 1,326 k-points, spin-polarised): 45 s on 16 vCPUs (Intel Xeon).", "Our DFT code, r²SCAN single point (10 atoms, 660 k-points, spin-polarised): 63 s on 16 vCPUs (AMD EPYC).", "Together these used 60 vCPU-minutes."]}}